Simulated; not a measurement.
{"formula": "Sc2PBrCl", "space_group": "P3m1", "property": "relaxed structure and formation energy", "method": {"name": "r²SCAN+rVV10", "program": "dft", "known_error": "On layered crystals in our tests, it missed measured formation enthalpies by 0.08 eV per atom and volumes by 1.9% on average. Its competing phases and elements may have used any of our builds. Put on one zero, their energies agreed within 0.13 meV per atom in nine of ten, but about one magnetic run in fifty ended in another state."}, "notes": ["A learned potential took the relaxation's first steps, and DFT finished it. No distortion of lower symmetry was looked for, except any that an order of spins or orbitals brings, so the crystal may be unstable against one.", "The hull is built from a list of measured and predicted phases of these elements, in the same method. Most of those were relaxed by a learned potential and then loosely by DFT, which in a few left the potential's cell as it was.", "In our tests the cohesive energies of 22 transition metals missed by 0.4 eV per atom on average, and a compound carries its elements' errors in proportion.", "The states at the Fermi level are averaged over about 0.1 eV.", "A label such as Sc1 counts that element's sites, in the structure's order.", "Our list of phases has no other structure of this formula, so none was compared."], "values": {"formation_energy_eV_per_atom": -2.016, "energy_above_hull_meV_per_atom": 2, "cohesive_energy_eV_per_atom": 4.97, "band_gap_eV": 0.0, "states_at_fermi_level_per_eV_per_atom": 0.28, "unenhanced_sommerfeld_coefficient_mJ_per_K2_per_mol_of_atoms": 0.66, "density_g_per_cm3": 3.53, "volume_Å3_per_atom": 22.21, "magnetic_order": "none", "dimensions_of_bonding": 2, "is_polar": true, "nearest_neighbours_Å": {"Sc–P": 2.58, "Sc–Cl": 2.64, "Sc–Br": 2.76}, "neighbours": {"Sc1": "3 P at 2.58 Å and 3 Cl at 2.64 Å [ScP₃Cl₃ octahedron]", "Sc2": "3 P at 2.58 Å and 3 Br at 2.76 Å [ScP₃Br₃ octahedron, angles 85 to 92°]", "P": "6 Sc at 2.58 Å", "Br": "3 Sc at 2.76 Å", "Cl": "3 Sc at 2.64 Å"}, "shortest_distances_of_other_pairs_Å": {"Sc–Sc": 3.59}, "lowest_mixture_of_other_formulas": [{"formula": "Sc2PBr2", "space_group": "R-3m", "share_of_atoms": 0.5, "formation_energy_eV_per_atom": -1.879, "structure_is_from": "Alexandria"}, {"formula": "Sc2PCl2", "space_group": "P-3m1", "share_of_atoms": 0.5, "formation_energy_eV_per_atom": -2.158, "structure_is_from": "Alexandria"}], "energy_above_that_mixture_meV_per_atom": 2}, "structure": {"cell": {"a": 3.719, "c": 9.272}, "sites": [["Sc", "1a", 0, 0, 0], ["Sc", "1b", "1/3", "2/3", 0.31], ["P", "1c", "2/3", "1/3", 0.1552], ["Br", "1a", 0, 0, 0.4966], ["Cl", "1b", "1/3", "2/3", 0.8334]], "relaxed_in": "r²SCAN+rVV10", "before_relaxation": {"source": "a calculated one from the Open Quantum Materials Database", "space_group": "P3m1", "cell": {"a": 3.738, "c": 9.926}, "sites": [["Sc", "1a", 0, 0, 0], ["Sc", "1b", "1/3", "2/3", 0.2896], ["P", "1c", "2/3", "1/3", 0.1449], ["Br", "1a", 0, 0, 0.4654], ["Cl", "1b", "1/3", "2/3", 0.8429]]}}, "notes_on_the_results": {"notes": ["Through its 3 P and 3 Cl, Sc1 shares edges with 9 Sc, and corners with 3 Sc (Sc–P–Sc 180°). Through its 3 P and 3 Br, Sc2 shares edges with 9 Sc, and corners with 3 Sc (Sc–P–Sc 180°).", "The strongest bonds, judged by their lengths, form layers, and the shortest contact between those is Br–Cl at 3.79 Å.", "The formation energy is relative to hcp Sc (ferromagnetic in r²SCAN+rVV10, unlike the real metal; the moments lower that metal by about 40 meV per Sc atom), black P (measured enthalpies usually start from red P or else from white P, which lies higher), solid Br₂ and Cl₂ molecules.", "No lower state came from starting with parallel spins. The first, coarse run had moments, which died in the relaxation."]}, "run_times": {"relaxation_and_ground_state": ["The learned potential PET-MAD, first guess at the structure, which DFT may not use (5 atoms): 8 s on 4 vCPUs (Intel Xeon).", "r²SCAN+rVV10 single point, 4 runs (5 atoms): from 10 s (400 k-points, light settings) to 16 s (400 k-points, spin-polarised, light settings) on 4 vCPUs (Intel Xeon), summing to 57 s.", "r²SCAN+rVV10 relaxation, 3 runs (5 atoms): from 12 s to 20 s (both of those: 400 k-points, spin-polarised, 7 steps) on 16 vCPUs (Intel Xeon), summing to 44 s.", "r²SCAN+rVV10 single point with band energies (5 atoms, 540 k-points, bands at 202 k-points): 14 s on 4 vCPUs (Intel Xeon).", "Together these used 17 vCPU-minutes."]}}